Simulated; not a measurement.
{"formula": "BiSe2", "space_group": "C2/m", "property": "point defect", "of": {"defect": "Sb on Se's site", "site": ["Se", "4i", 0.4181, 0, 0.0426]}, "method": {"name": "r²SCAN+rVV10 supercell at one k-point, searched from several starting structures in PBEsol, corrected for its size, and set against HSE06's band edges", "program": "VASP 6.6.1, with our DFT code for the band edges and the permittivity, and pydefect 0.10.1 for the correction", "known_error": "Twenty-four acceptors' levels were 0.26 eV from measured ones on average, and mostly too deep; formation energies were 0.5 eV off for Schottky and Frenkel pairs, nearly all in halides, and a like calculation of neutral oxygen vacancies was 0.8 eV off."}, "notes": ["Charges from +1 to −1 were calculated, in a supercell of 48 atoms whose images lie 10.9 Å apart. There, at one mean-value k-point, away from Γ, VASP relaxed ten defect structures with PBEsol, and then, with r²SCAN+rVV10, the best at each charge that the defect held. A relaxation stops, often at its first step in the second functional, once it is predicted to gain under 4 meV more in the first or 8 meV in the second, and that gain is counted. One that runs out of steps may have up to 50 meV left. The size correction (after Kumagai and Oba) uses a static permittivity of 16 to 101 by axis, from our DFT code's perturbation theory with r²SCAN. That functional gives this crystal a direct gap of only 0.54 eV, so the permittivity is a rough one, from a coarse k-mesh that avoids the points of high symmetry. Of two sites it is on the one that is lowest at a charge of −1, by 0.68 eV in PBEsol. Its other charges were started only there, and on another site its levels may differ.", "Only the nearest neighbours are listed, so longer bonds may be left out.", "The remaining notes are on the crystal's structure and ground state.", "A crystal with this formula and space group has been made, but this one began from another, predicted structure, and needn't have the same arrangement of atoms.", "The ground state's two gaps alone don't show whether spin–orbit coupling has inverted the bands.", "Without spin–orbit coupling, the gap in r²SCAN+rVV10 of a compound of Pb, Bi or Po can be far wider than the real one, as it is in PbTe and Bi₂Te₃.", "With spin–orbit coupling a gap in r²SCAN+rVV10 is usually too narrow, unless the bands are inverted, so it needn't be nearer the real one than the gap without."], "caution": "Some of these results are doubtful; see the notes after them.", "values": {"host_band_gap_eV": 0.79, "stable_charges": [1, -1], "further_charges_may_be_stable": true, "transition_levels": [{"charges": "+1/-1", "above_valence_band_eV": 0.6, "below_conduction_band_eV": 0.19}], "formation_energy_with_fermi_level_at_valence_band_top_eV": {"+1": 0.79, "-1": 1.99}, "formation_energy_with_fermi_level_in_mid_gap_eV": 1.18, "growth_for_these_energies": {"favours_the_defect": "most", "chemical_potentials_from_elements_at_0_K_eV": {"Sb": -0.73, "Se": 0.0}, "in_equilibrium_with": ["the phases into which the crystal would decompose, in its place", "elemental Se", "solid SbSe₂ (structure by analogy)"]}}, "structure": {"cell": {"a": 10.944, "b": 4.174, "c": 9.276, "beta": 127.7}, "sites": [["Bi", "4i", 0.0419, 0, 0.3251], ["Se", "4i", 0.3126, 0, 0.3795], ["Se", "4i", 0.4181, 0, 0.0426]], "relaxed_in": "r²SCAN+rVV10", "starting_structure": "a calculated one from the Alexandria database"}, "ground_state": {"method": "r²SCAN+rVV10", "program": "our DFT code", "energy_above_hull_meV_per_atom": 41, "magnetic_order": "none"}, "notes_on_the_results": {"notes": ["Aligned by the mean electrostatic potential, HSE06's valence-band top lies 0.18 eV below r²SCAN+rVV10's, and its conduction-band bottom 0.11 eV above r²SCAN+rVV10's, whose gap is 0.50 eV with the supercell's settings. These values leave out spin–orbit coupling, which narrows the ground state's gap by 0.36 eV. Unless it is said below, a deep level stays put while those edges move, so its depth changes by that edge's shift.", "The level (+1/−1) is where those two charges cross, but the charge 0 may be stable between them, since not every starting structure settled in the search for a distortion that traps its electron. The charge of −1 may not be stable at all, since the state at a charge of 0 may lie lower.", "At a charge of −1, it has 1 Se at 2.60 Å and 2 Bi at 2.98 Å, where Se had 1 Se at 2.36 Å and 2 Bi at 2.95 Å, and lies 0.3 Å off the site. At a charge of +1, it has 2 Se at 2.56 to 2.68 Å and 1 Bi at 3.08 Å, where Se had 1 Se at 2.36 Å and 1 Bi at 2.95 Å, and lies 0.6 Å off the site.", "These energies put the crystal 41 meV per atom above its competing phases of other formulas, so it is taken as level with them, which narrows the chemical potentials' range or fixes them.", "Not every starting structure settled in the search for a distortion that traps an electron at a charge of +1, so a lower state at a charge of 0 may have been missed.", "These further numbers aren't settled. A state at a charge of 0 isn't counted, since a carrier might trap itself more deeply. If it is counted, then by r²SCAN+rVV10's own states, at +1, 0 and −1, the metastable (+1/0) lies 0.07 eV below the conduction-band bottom.", "The remaining notes are on the crystal's structure and ground state.", "Another structure of this formula, one from the Materials Project in space group C2/m too but with its atoms arranged differently, lies 26 meV per atom below the crystal."]}, "run_times": {"this_property": ["Our DFT code, r²SCAN single point, 2 runs (6 atoms): 7 s (72 k-points) and 15 s (240 k-points) on 4 vCPUs (AMD EPYC).", "Our DFT code, r²SCAN single point with band energies (6 atoms, 160 k-points, bands at 226 k-points): 12 s on 16 vCPUs (AMD EPYC).", "Our DFT code, r²SCAN single point with band energies, 2 runs (6 atoms, 160 k-points): 14 s (bands at 60 k-points) and 18 s (bands at 101 k-points) on 4 vCPUs (AMD EPYC).", "Our DFT code, HSE06 single point with band energies (6 atoms, 108 k-points, bands at 9 k-points): 2.4 min on 16 vCPUs (Intel Xeon).", "Our DFT code, r²SCAN single point with band energies (6 atoms, 135 k-points, bands at 4 k-points): 14 s on 4 vCPUs (Intel Xeon).", "Our DFT code, r²SCAN DFPT permittivity and Born charges with their ground state (6 atoms, 60 k-points): 2.0 min on 16 vCPUs (Intel Xeon).", "Our DFT code, r²SCAN DFPT Γ-point phonons with their ground state (6 atoms, 60 k-points): 3.4 min on 16 vCPUs (Intel Xeon).", "pydefect, finite-size charge corrections, 9 runs: 2 to 4 s each on 4 vCPUs (Intel Xeon), summing to 25 s.", "Its runs, timed or not, include those on the perfect crystal, and any on an element, but not those behind its hull of competing phases."]}}